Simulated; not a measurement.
{"formula": "Cs3MnO3", "space_group": "P-1", "property": "refractive index and optical absorption", "method": {"name": "r²SCAN by independent particles, moved to HSE06's gap, without excitons, local fields, phonons or spin–orbit coupling", "program": "dft", "known_error": "We have no test on magnets, and in our tests on 54 other crystals with direct gaps over 1.2 eV, it missed the refractive index measured below the gap by 3% on average."}, "notes": ["In a magnet one shift for all transitions is crude, and those within an ion's own shell, which colour many such crystals, are missing.", "The onsets share the error of HSE06's gap. In our tests on 44 magnetic insulators of 3d metals, HSE06 missed the measured gap, mostly an edge of absorption, by 0.7 eV on average, and was usually too wide.", "The remaining notes are on the crystal's structure and ground state.", "r²SCAN can choose the wrong magnetic order, or give one to a crystal that really has none."], "caution": "The crystal's structure or ground state is in some doubt; see the notes after the results.", "values": {"refractive_index_at_long_wavelengths": 1.86, "electronic_permittivity": 3.47, "refractive_index_at_589_nm": 1.92, "refractive_index_at_589_nm_by_polarisation": {"at 40° from b": 1.83, "at 22° from a": 1.94, "at 48° from c": 1.97}, "birefringence_at_long_wavelengths": 0.115, "birefringence_at_589_nm": 0.137, "abbe_number": 21, "onset_of_direct_absorption_at_1_per_μm_eV": 3.26, "onset_above_band_gap_eV": 0.13, "onset_of_direct_absorption_at_10_per_μm_eV": 4.26, "direct_absorption_at_589_nm_per_μm": 0, "efficiency_of_an_ideal_solar_cell_0.5_μm_thick_by_direct_absorption_percent": 2.3}, "structure": {"cell": {"a": 6.959, "b": 7.392, "c": 7.363, "alpha": 77.99, "beta": 63.38, "gamma": 89.33}, "sites": [["Cs", "2i", 0.0094, 0.1594, 0.1445], ["Cs", "2i", 0.4304, 0.9548, 0.292], ["Cs", "2i", 0.4618, 0.5337, 0.7487], ["Mn", "2i", 0.0061, 0.6469, 0.3401], ["O", "2i", 0.1391, 0.6004, 0.5259], ["O", "2i", 0.2208, 0.2299, 0.676], ["O", "2i", 0.2383, 0.7736, 0.097]], "relaxed_in": "r²SCAN", "starting_structure": "a calculated one from the Open Quantum Materials Database"}, "ground_state": {"method": "r²SCAN", "program": "dft", "energy_above_hull_meV_per_atom": 0, "magnetic_order": "antiferromagnetic"}, "notes_on_the_results": {"notes": ["Every transition is moved up by 1.35 eV, which makes the least direct gap 3.21 eV, as in HSE06. The band gap in HSE06 is 3.13 eV, and without phonons nothing is absorbed between the two.", "The transition across r²SCAN's least direct gap, at Γ, is weak: its Kane energy 2|p|²/m is 0.02 eV, as a mean over polarisations. No transition at that point up to 3.0 eV higher has a mean Kane energy of 1 eV.", "Some polarisation reaches 1 per μm at 3.24 eV, and at 3.34 eV all of them do, a spread of 0.10 eV.", "Up to 10 eV, the mean ε₂, smoothed, has 5 peaks, of which the lowest in energy and the most prominent are 0.44 at 3.4 eV, 2.5 at 5.5 eV, 3.3 at 6.5 eV and 3.7 at 7.7 eV.", "Sunlight (AM1.5G) offers 1.2 mA/cm² above the band gap of 3.13 eV, of which a film 500 nm thick on a mirror, with no reflection at its front, absorbs 0.9. With only the radiative loss of a perfect absorber with that gap, a film's efficiency would be 2.3%.", "The remaining notes are on the crystal's structure and ground state.", "Without a U, the gap in r²SCAN of a compound with moments on an open d shell can be several times too narrow."]}, "run_times": {"this_property": ["HSE06 single point with band energies (14 atoms, 3×3×3 k-mesh, bands at 3 k-points, spin-polarised): 4.2 min on 16 vCPUs (AMD EPYC).", "r²SCAN single point with independent-particle optics, 2 runs (14 atoms, 140 k-points, spin-polarised): 66 s (1 k-point for the optics, 35 empty bands) and 28 min (72 empty bands) on 16 vCPUs (AMD EPYC).", "Together these used 8.8 vCPU-hours."]}}